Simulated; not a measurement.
{"formula": "SiI4", "space_group": "Pa-3", "property": "a calculation that gave no result", "of": "relaxed structure and ground state", "method": {"name": "OFR2", "program": "VASP 6.6.1", "in_general": "The crystal is relaxed with density functional theory in VASP, a plane-wave PAW code, using OFR2, a meta-GGA functional that takes the density's Laplacian in place of the orbitals' kinetic energy, with spin. DFT starts from a learned potential's guess (PET-MAD or PET-OMat) where that lies near the starting structure, and from the starting structure too where the guess goes far. A few collinear magnetic orders are tried wherever a moment survives, and the relaxation keeps the starting symmetry unless such an order lowers it. All this is at 0 K, for perfectly ordered crystals, without zero-point energy, spin–orbit coupling, a Hubbard U or long-range dispersion forces. VASP gives the energies, forces and stresses, and our own optimiser moves the atoms and the cell, with the stress corrected for the finite cutoff. In our tests 14 of 17 magnets with up to four atoms gave a result, for 4 to 38 core-hours each, and most larger ones hadn't after three hours on 16 CPUs. Its stress missed its energy's slope by enough to move the volumes of elemental H, Mn and Fe by 4 to 5%, and its forces on Zr were noisy by up to 0.08 eV/Å. Two elements that it doesn't take here converged in it to energies that seem too low by over 0.1 eV per atom, and a compound could do the same."}, "notes": ["Its times may leave out other runs that it had begun."], "structure": {"relaxed_in": null, "starting_structure": "a measured one from the Crystallography Open Database", "before_relaxation": {"space_group": "Pa-3", "cell": {"a": 11.98}, "sites": [["Si", "8c", 0.1307, 0.1307, 0.1307], ["I", "8c", 0.2471, 0.2471, 0.2471], ["I", "24d", 0.0081, 0.248, 0.02]]}}, "notes_on_the_results": {"notes": ["The electrons did not reach self-consistency."]}, "run_times": {"this_calculation": ["VASP, OFR2 single point (40 atoms, 4 k-points, spin-polarised, light settings): 17 min on 16 vCPUs (AMD EPYC).", "The learned potential PET-OMat, finite-difference Hessian to precondition DFT's relaxation (40 atoms): 11 s on 4 vCPUs (AMD EPYC).", "VASP, OFR2 relaxation, with its SCF unconverged, 2 runs (40 atoms, 4 k-points): 82 min to 1.9 h each on 16 vCPUs (AMD EPYC).", "VASP, check of an input that wasn't run, unfinished: 2 s on 16 vCPUs (AMD EPYC).", "Together these used 56 vCPU-hours."]}}